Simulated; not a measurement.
{"material": "amorphous Al₅₉Hf₄₁ oxide", "nominal_atomic_percent": {"Al": 21.81, "Hf": 15.16, "O": 63.03}, "how_its_cells_were_made": "The learned potential PET-MAD-S 1.6 cooled 6 melts of about 100 atoms (starting temperature 3600 to 4500 K) at 80 to 99 K/ps, with its pressure corrected to DFT's, to 45% of their starting temperature, and then to 300 K in a few ps. VASP, in r²SCAN+rVV10 without spin, then relaxed each glass's atoms and volume at 0 K. Springs kept the hot anions from pairing. So fast a quench leaves more disorder than a real glass has, and the composition may really crystallise or unmix.", "cell": "Number 2 of 6. One cell's values scatter about the glass's.", "atoms_in_the_cell": {"Al": 22, "Hf": 15, "O": 63}, "structure": {"method": "A learned potential's quench, last relaxed in r²SCAN+rVV10 by our DFT code.", "cubic_cell_side_angstrom": 10.511, "positions_angstrom": {"Al": [[1.31, 8.3, 6.37], [5.26, 10.06, 10.14], [0.07, 5.23, 10.07], [5.81, 6.7, 9.25], [6.98, 9.72, 3.25], [5.49, 8.28, 6.6], [6.94, 8.04, 0.8], [9.1, 2.38, 9.97], [4.27, 8.57, 2.33], [4.43, 0.31, 4.86], [7.04, 4.1, 8.02], [2.38, 9.13, 0.39], [4.3, 4.23, 0.25], [4.13, 3.07, 6.82], [2.09, 1.87, 0.64], [6.99, 5.11, 1.61], [8.97, 4.67, 5.67], [3.51, 0.03, 7.73], [9.72, 8.06, 10.12], [6.16, 1.79, 8.94], [4.99, 6.05, 3.97], [7.27, 7.05, 4.4]], "Hf": [[9.44, 0.03, 1.15], [0.73, 10.11, 8.68], [7.01, 1.9, 5.39], [1.28, 1.48, 5.94], [1.91, 10.15, 3.3], [8.85, 7.05, 7.43], [6.24, 1.98, 2.09], [1.44, 4.94, 5.74], [8.38, 10.27, 7.45], [3.15, 3.47, 3.32], [2.8, 6.63, 8.51], [10.2, 3.81, 2.39], [1.68, 3.23, 8.6], [2.23, 6.37, 1.96], [9.77, 9.58, 4.57]], "O": [[1.51, 2.83, 2.05], [1.74, 5.38, 3.69], [2.79, 0.91, 4.66], [0.51, 5.41, 1.26], [0.28, 0.83, 4.36], [10.22, 0.57, 7.16], [10.26, 3.61, 9.57], [2.12, 3.18, 5.01], [4.39, 4.55, 4.49], [2.71, 9.87, 9.23], [2.95, 1.8, 7.42], [1.58, 5.18, 9.18], [4.16, 9.39, 0.78], [3.21, 2.92, 10.21], [7.58, 3.01, 9.32], [6.1, 8.62, 2.23], [9.07, 0.62, 9.59], [7.11, 5.87, 8.21], [3.39, 4.73, 1.66], [6.67, 6.37, 0.42], [8.3, 0.28, 5.42], [6.05, 0.4, 4.09], [7.75, 0.33, 2.17], [5.44, 3.27, 8.05], [2.99, 4.41, 7.22], [2.22, 6.74, 6.34], [2.5, 7.29, 10.46], [2.26, 8.42, 2.12], [4.11, 6.88, 2.75], [3.9, 9.6, 3.65], [9.53, 2.09, 1.22], [1.19, 8.79, 4.65], [7.77, 3.62, 6.43], [6.19, 8.56, 9.81], [0.46, 9.21, 0.05], [1.16, 1.47, 9.62], [7.23, 2.78, 3.63], [4.47, 5.55, 9.62], [6.16, 1.07, 0.16], [8.07, 8.53, 3.94], [9.55, 6.47, 9.46], [9.26, 8.81, 8.61], [6.65, 5.9, 3.2], [5.63, 7.32, 5.09], [10.15, 5.54, 6.74], [5.88, 3.8, 1.1], [4.36, 2.05, 2.57], [5.0, 2.0, 5.67], [4.55, 9.78, 6.37], [8.58, 8.58, 0.81], [10.35, 9.66, 2.64], [4.93, 0.47, 8.69], [1.22, 8.02, 8.18], [4.7, 7.42, 7.93], [0.61, 3.17, 6.93], [8.6, 4.56, 1.57], [1.92, 10.06, 6.86], [7.08, 1.19, 7.5], [9.89, 8.38, 6.23], [9.95, 4.12, 4.36], [2.06, 0.29, 1.35], [7.23, 8.52, 6.99], [8.14, 6.21, 5.59]]}}, "density": {"method": "The volume that VASP's r²SCAN+rVV10 gave after the learned potential's quench.", "known_error": "It was 4% from the measured density (root mean square) in 45 oxide glasses and dense films.", "g_per_cm3": 6.12}, "thermal_conductivity": {"method": "Calculated by the harmonic theory of Allen and Feldman, in r²SCAN+rVV10 without spin, by our plane-wave PAW DFT code. That relaxed the cell's atoms again at its volume, to 0.003 eV/Å, and found its force constants by perturbation theory, at 500 eV and Γ. They were interpolated to 4×4×4 wavevectors, with the long-ranged forces of the Born charges. A mode's diffusivity sums its couplings to the others by the heat flux, and we gave that sum's delta function a Gaussian's standard deviation of 1.3 meV, which is four spacings of the lower half of the modes. The modes have Bose–Einstein statistics, and the structure is frozen at every temperature. Anharmonicity, the long free paths of sound waves, any electrons' heat and a film's interfaces are left out.", "known_error": "It usually reads low, and it failed its check on films. For about 55 bulk oxide glasses at room temperature, it gave a median 0.8 of the measured value, and 0.65 to 1.1 for eight in ten. About a quarter of those were measured as diffusivities, which we multiplied by our own heat capacities. For 19 oxide and nitride films the median was 0.8 too, but that range was 0.5 to 1.6, and it predicted the changes between one laboratory's films no better than assuming none. In–Zn and In–Ga–Zn oxides read 0.45 to 0.75, and no oxide of Hf or Zr could be checked. Other temperatures are nearly unchecked, and the cold values can be much lower still, as Si₃N₄'s was at 100 K.", "at_300_k_w_per_m_k": 0.919, "along_x_y_and_z_at_300_k_w_per_m_k": [0.872, 0.939, 0.946], "by_temperature_w_per_m_k": {"100 K": 0.379, "150 K": 0.57, "200 K": 0.722, "250 K": 0.835, "300 K": 0.919, "400 K": 1.03, "500 K": 1.09, "600 K": 1.13}}, "dielectric_response": {"method": "Perturbation theory in r²SCAN+rVV10 by our DFT code, on a shifted 2×2×2 mesh, with the ions' part from the harmonic modes at Γ. One soft mode can dominate that part in a cell.", "known_error": "These weren't themselves checked against measurements. In 356 oxide cells both constants were a median 2% above those of a method in VASP, whose static constant erred by about 25% against measured oxides. That one was 1.6 to 1.8 times too high for five of nine films with much La or Zr, and only 0.4 to 0.6 of the four highest measured constants, those of Nb₂O₅, SrTa₂O₆, LaLuO₃ and a bismuth borate.", "electronic_dielectric_constant": 3.48, "static_dielectric_constant": 12.5, "mean_born_charges_e": {"Al": 2.86, "Hf": 4.7, "O": -2.12}}, "run_times": ["r²SCAN+rVV10 relaxation, perturbation theory with a field and Allen–Feldman sums in our DFT code (100 atoms): 484 s on 16 vCPUs (AMD EPYC)."]}